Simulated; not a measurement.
{"material": "amorphous SiO₂/largely crystalline HfO₂ with an oxide layer of 75% Dy and 25% Lu", "family": "dipole layers between amorphous silica and largely crystalline hafnia", "design": {"dopant": "Dy", "codopant": "Lu", "share": 25}, "added_cations_1e14_per_cm2": {"Dy": 5.44, "Lu": 1.81}, "method": "Learned potentials made this structure. NEP89 quenched the two films, and PET-MAD relaxed them, and then, with every mass set to 25 u, melted the middle of the stack at 5000 K, held it at 3200 K for 4.5 ps, cooled it to 1400 K in 9 ps and then to 100 K, and relaxed it. r²SCAN in our DFT code at 500 eV (PAW, Γ point, dipole correction) then relaxed it for up to 12 steps, towards 0.12 eV/Å. Atoms tagged 0 stayed where the potentials put them, and those tagged 2 moved as one body. The undoped stacks' and crystalline oxides' values were calculated beforehand in our DFT code, with the same PAW files. A threshold shift is the vacuum step of a blank, which is the same stack with a layer of HfO₂, less this stack's. The learned potential is poor for open 4f shells, so it melted Y in place of Dy, and only the DFT relaxation tells the two apart. There Dy is trivalent, with its 4f electrons held in the core, so their levels are left out of the gap.", "check_against_measurements": "This method missed its check: for six elements, differences between mean shifts were 0.32 V off, where 0.25 was allowed and predicting no change gives 0.44. That supports a large change's direction, and not its size. The other quantities are unchecked. Measured with Dy alone, in other stacks: about −0.25 V from a 1 nm cap, of which an unknown share reached the interface (Van Elshocht et al., Journal of Vacuum Science and Technology B 27, 209, 2009). No measured shift was compared for Lu.", "limits": "There is no silicon channel, gate metal or fixed charge, and the layer was put at the interface by hand. The potentials have no explicit long-range electrostatics. PET-MAD's energies favour large dipoles more than r²SCAN's do, so it probably exaggerates differences between layers. The slab's free faces can set its gap. The melt's height is fixed by an assumed volume for each oxide, which the added thickness mostly repeats.", "note": "This is one small glass. Its step scatters from glass to glass by 0.6 to 1.2 V, depending on the layer, so only the mean of many is a prediction. A state's shares are as our DFT code divides it among the atoms, and another division would give other shares.", "caution": "Some of these results are doubtful; see the notes after them.", "zero_of_the_shifts": "The blank only adds HfO₂ to HfO₂, which should shift nothing, yet its vacuum step lies 0.26 ± 0.05 V from that of the stack with no layer, for an unknown cause. So the zero of these shifts is unsure by about that much, and those from the blank were mostly more negative than the measured ones.", "threshold_shift_of_all_cells_V": {"mean": -0.38, "standard_error": 0.07, "cells": 128, "mean_from_the_stack_with_no_layer": -0.116}, "r2SCAN": {"vacuum_step_hafnia_less_silica_eV": -2.493, "slab_gap_eV": 3.529, "highest_filled_state_shares": {"Si": 0.03, "O": 0.95, "Hf": 0.0, "Dy": 0.02, "Lu": 0.0}, "lowest_empty_state_shares": {"Si": 0.0, "O": 0.39, "Hf": 0.61, "Dy": 0.0, "Lu": 0.0}, "threshold_shift_V": 0.561, "largest_force_left_eV_per_angstrom": 1.026, "dopants": {"Dy": {"effective_coordination_number": 5.32, "oxygen_bond_angstrom": 2.257, "share_of_its_oxygens_on_Si": 0.52, "share_of_its_oxygens_on_Hf": 0.52}, "Lu": {"effective_coordination_number": 5.06, "oxygen_bond_angstrom": 2.187, "share_of_its_oxygens_on_Si": 0.73, "share_of_its_oxygens_on_Hf": 0.36}}, "Si_O_Si_bridges": 39, "oxygens_on_one_Si": 18, "O_O_bonds": 0}, "structure_from_the_learned_potentials": {"cell_angstrom": [10.5, 10.5, 29.0], "elements": "Si O O O O Si Si O O O Si O Si O O Si Si O Si Si O O O O O O O Si O O Si O O O O O O O Si O Si Si O O Si O Si O O O O Si O O O O Si O O O Si O O Si O O Si O O Si Si Si O Hf Hf O O O O O O O O Hf O Hf O O O O O Hf O Hf O Hf O O O O O Hf Hf O O Hf Hf O O O O O Hf Hf O O O O Hf Hf O O O O Hf Hf O O O O Hf Hf O O Hf Hf O Hf Hf O O O Hf O O Dy O O O O O Dy O Lu Dy Dy O Dy O Lu O O O Dy", "tags": "00000101101101110010101010110010110000110110010101101101111000011010010022122212111111222121212112212111221211122211112212211211122222211221221111111111111111111111", "positions_angstrom": [[2.89, 8.423, 5.652], [7.888, 6.806, 6.0], [8.286, 2.009, 6.978], [9.665, 8.575, 5.504], [4.387, 8.602, 5.077], [10.324, 2.688, 12.527], [6.776, 9.222, 8.533], [4.237, 4.039, 9.235], [9.691, 5.928, 12.605], [8.072, 8.752, 7.67], [9.89, 8.671, 11.12], [10.035, 1.397, 13.549], [1.938, 3.24, 6.719], [6.66, 10.389, 9.552], [7.943, 5.506, 10.606], [8.253, 6.622, 9.448], [1.843, 8.073, 8.193], [3.144, 2.26, 6.239], [10.185, 7.867, 16.412], [1.388, 6.0, 6.194], [5.816, 2.228, 10.362], [4.971, 0.527, 5.487], [10.349, 10.033, 10.331], [1.742, 9.541, 5.295], [9.47, 7.563, 10.005], [8.966, 5.626, 8.188], [6.914, 7.665, 9.326], [6.993, 4.39, 14.525], [0.643, 9.047, 7.652], [0.4, 2.81, 6.415], [10.037, 1.072, 10.058], [2.182, 4.626, 5.956], [6.548, 2.811, 14.304], [6.075, 5.211, 15.606], [7.006, 9.18, 5.242], [5.868, 2.868, 5.931], [1.496, 6.551, 7.725], [10.315, 5.756, 5.896], [2.382, 8.384, 11.365], [3.017, 9.804, 11.719], [8.16, 8.385, 6.075], [6.892, 1.048, 10.613], [0.272, 8.972, 15.411], [10.125, 0.452, 6.024], [8.85, 5.644, 6.565], [8.913, 3.466, 12.217], [0.329, 9.528, 6.114], [2.247, 8.207, 9.727], [4.987, 1.571, 7.99], [0.801, 3.716, 13.318], [2.996, 7.141, 12.151], [9.874, 1.693, 6.996], [8.47, 1.345, 10.565], [6.381, 0.584, 12.063], [2.157, 7.042, 5.217], [4.059, 3.622, 14.366], [5.008, 2.4, 14.737], [0.774, 8.154, 11.823], [8.775, 9.091, 12.18], [5.635, 9.435, 7.407], [4.702, 1.822, 6.398], [6.578, 3.609, 8.292], [3.113, 8.473, 7.269], [8.447, 5.074, 12.101], [0.313, 2.053, 11.097], [1.97, 3.516, 8.304], [2.7, 3.648, 9.75], [10.328, 1.296, 8.481], [8.047, 4.34, 6.101], [5.309, 2.895, 8.958], [7.188, 3.207, 6.823], [5.518, 9.542, 5.793], [3.491, 2.16, 22.096], [10.49, 0.69, 23.489], [2.139, 7.468, 18.476], [6.986, 2.16, 22.1], [5.236, 4.647, 23.866], [5.241, 7.089, 23.916], [5.202, 8.84, 20.188], [5.242, 9.897, 23.862], [1.755, 0.846, 16.109], [7.009, 8.695, 18.455], [8.766, 8.824, 20.327], [3.364, 10.348, 19.794], [5.283, 3.719, 20.174], [10.419, 4.617, 19.804], [10.487, 4.688, 21.908], [10.485, 7.411, 22.103], [10.496, 9.939, 21.904], [8.838, 0.809, 19.802], [1.743, 9.894, 23.86], [5.15, 7.795, 18.345], [3.488, 4.689, 21.91], [3.38, 4.77, 19.819], [10.488, 2.163, 22.102], [7.142, 4.742, 19.772], [1.738, 8.684, 20.186], [3.489, 7.409, 22.106], [8.736, 4.648, 23.864], [8.421, 4.457, 15.311], [6.993, 7.407, 22.097], [7.366, 9.667, 16.688], [8.799, 1.998, 18.148], [1.854, 4.007, 16.321], [1.743, 1.836, 23.912], [3.491, 0.69, 23.487], [5.35, 2.271, 18.443], [8.735, 7.092, 23.923], [6.95, 0.8, 17.927], [4.441, 0.986, 14.149], [8.677, 3.51, 20.347], [3.495, 9.934, 21.905], [6.989, 5.941, 23.493], [8.737, 3.278, 22.391], [3.441, 9.126, 18.189], [3.656, 1.127, 18.17], [8.248, 10.5, 15.113], [3.463, 6.896, 17.017], [6.988, 0.692, 23.491], [8.738, 8.527, 22.388], [6.239, 6.055, 18.44], [1.736, 4.644, 23.864], [8.743, 9.9, 23.856], [8.853, 5.653, 18.98], [10.361, 0.486, 15.575], [1.738, 8.525, 22.388], [10.398, 3.18, 18.493], [1.476, 0.635, 19.468], [3.843, 3.789, 18.105], [5.236, 1.841, 23.919], [5.238, 3.28, 22.391], [5.242, 8.526, 22.389], [1.732, 7.086, 23.918], [6.989, 9.937, 21.908], [10.484, 5.94, 23.494], [7.047, 10.12, 19.868], [1.823, 3.512, 20.272], [1.739, 3.278, 22.389], [3.486, 5.939, 23.496], [3.834, 6.678, 19.545], [8.737, 1.84, 23.918], [6.99, 4.685, 21.909], [10.373, 9.838, 19.561], [7.17, 3.386, 18.201], [7.136, 5.118, 13.088], [3.822, 4.911, 16.111], [1.904, 4.758, 10.554], [5.335, 0.914, 19.977], [9.785, 2.305, 16.285], [2.984, 2.306, 10.602], [5.042, 2.038, 16.342], [1.845, 2.4, 17.797], [9.565, 0.065, 17.525], [8.202, 0.295, 13.095], [3.8, 0.039, 16.19], [7.927, 5.892, 16.904], [0.303, 8.251, 17.943], [4.049, 1.074, 11.912], [10.368, 6.271, 16.182], [0.058, 4.196, 15.336], [5.508, 9.06, 16.401], [8.526, 7.977, 16.424], [1.495, 5.708, 19.13], [1.333, 5.772, 12.229]]}, "structure_after_r2SCAN": {"cell_angstrom": [10.5, 10.5, 29.0], "elements": "Si O O O O Si Si O O O Si O Si O O Si Si O Si Si O O O O O O O Si O O Si O O O O O O O Si O Si Si O O Si O Si O O O O Si O O O O Si O O O Si O O Si O O Si O O Si Si Si O Hf Hf O O O O O O O O Hf O Hf O O O O O Hf O Hf O Hf O O O O O Hf Hf O O Hf Hf O O O O O Hf Hf O O O O Hf Hf O O O O Hf Hf O O O O Hf Hf O O Hf Hf O Hf Hf O O O Hf O O Dy O O O O O Dy O Lu Dy Dy O Dy O Lu O O O Dy", "tags": "00000101101101110010101010110010110000110110010101101101111000011010010022122212111111222121212112212111221211122211112212211211122222211221221111111111111111111111", "positions_angstrom": [[2.89, 8.423, 5.652], [7.888, 6.806, 6.0], [8.286, 2.009, 6.978], [9.665, 8.575, 5.504], [4.387, 8.602, 5.077], [10.03, 2.868, 12.424], [6.776, 9.222, 8.533], [4.254, 3.997, 9.25], [9.657, 5.998, 12.877], [8.072, 8.752, 7.67], [9.986, 8.628, 11.018], [9.674, 1.502, 13.29], [1.938, 3.24, 6.719], [6.632, 10.415, 9.522], [8.119, 5.722, 10.599], [8.348, 6.737, 9.365], [1.843, 8.073, 8.193], [3.144, 2.26, 6.239], [9.277, 8.771, 16.079], [1.388, 6.0, 6.194], [5.816, 2.208, 10.397], [4.971, 0.527, 5.487], [10.439, 10.135, 10.502], [1.742, 9.541, 5.295], [9.643, 7.671, 9.746], [8.966, 5.626, 8.188], [6.954, 7.711, 9.348], [6.389, 5.173, 14.304], [0.643, 9.047, 7.652], [0.4, 2.81, 6.415], [10.026, 1.124, 10.075], [2.182, 4.626, 5.956], [5.623, 3.792, 13.936], [5.424, 6.148, 15.194], [7.006, 9.18, 5.242], [5.868, 2.868, 5.931], [1.496, 6.551, 7.725], [10.315, 5.756, 5.896], [2.42, 8.341, 11.362], [2.988, 9.775, 11.795], [8.16, 8.385, 6.075], [6.862, 1.0, 10.657], [-0.78, 9.781, 14.89], [10.125, 0.452, 6.024], [8.85, 5.644, 6.565], [8.637, 3.719, 12.207], [0.329, 9.528, 6.114], [2.282, 8.233, 9.718], [4.987, 1.571, 7.99], [0.492, 3.765, 13.321], [3.075, 7.121, 12.145], [9.874, 1.693, 6.996], [8.447, 1.245, 10.645], [6.356, 0.468, 12.086], [2.157, 7.042, 5.217], [3.15, 4.797, 13.856], [4.049, 3.538, 14.308], [0.816, 8.081, 11.793], [8.717, 8.738, 11.986], [5.635, 9.435, 7.407], [4.702, 1.822, 6.398], [6.578, 3.609, 8.292], [3.113, 8.473, 7.269], [8.372, 5.342, 12.135], [0.137, 2.323, 10.991], [1.97, 3.516, 8.304], [2.719, 3.598, 9.733], [10.328, 1.296, 8.481], [8.047, 4.34, 6.101], [5.332, 2.865, 8.969], [7.188, 3.207, 6.823], [5.518, 9.542, 5.793], [2.664, 3.428, 21.821], [9.663, 1.958, 23.214], [1.365, 8.634, 18.164], [6.159, 3.428, 21.825], [4.408, 5.915, 23.59], [4.414, 8.357, 23.641], [4.358, 10.086, 19.931], [4.415, 11.165, 23.587], [1.055, 1.633, 15.99], [6.199, 9.926, 18.261], [7.967, 10.097, 20.056], [2.547, 11.522, 19.486], [4.457, 4.943, 19.895], [9.589, 5.763, 19.498], [9.66, 5.956, 21.633], [9.658, 8.679, 21.828], [9.668, 11.207, 21.629], [7.993, 2.087, 19.377], [0.916, 11.162, 23.584], [4.383, 8.963, 18.086], [2.66, 5.957, 21.635], [2.525, 5.973, 19.542], [9.661, 3.431, 21.827], [6.334, 5.954, 19.519], [0.908, 9.9, 19.862], [2.661, 8.677, 21.831], [7.909, 5.916, 23.589], [7.638, 5.031, 15.34], [6.165, 8.675, 21.822], [6.61, 10.726, 16.416], [7.979, 3.124, 17.622], [1.123, 5.143, 15.894], [0.915, 3.104, 23.637], [2.664, 1.958, 23.212], [4.531, 3.524, 18.148], [7.907, 8.36, 23.648], [6.083, 2.019, 17.46], [3.663, 2.002, 13.871], [7.858, 4.77, 20.12], [2.667, 11.202, 21.63], [6.162, 7.209, 23.218], [7.91, 4.546, 22.116], [2.675, 10.294, 17.903], [2.871, 2.325, 17.911], [7.557, 11.437, 14.864], [2.681, 7.973, 16.743], [6.16, 1.96, 23.216], [7.911, 9.795, 22.113], [5.437, 7.217, 18.112], [0.909, 5.912, 23.589], [7.915, 11.168, 23.581], [8.037, 6.844, 18.719], [9.713, 1.334, 15.371], [0.91, 9.793, 22.113], [9.507, 4.341, 18.148], [0.651, 1.831, 19.122], [2.986, 4.988, 17.848], [4.409, 3.109, 23.643], [4.41, 4.548, 22.116], [4.414, 9.794, 22.114], [0.905, 8.354, 23.643], [6.162, 11.205, 21.632], [9.656, 7.208, 23.219], [6.236, 11.401, 19.583], [0.966, 4.713, 19.999], [0.912, 4.546, 22.113], [2.658, 7.207, 23.22], [3.034, 7.87, 19.28], [7.909, 3.108, 23.643], [6.162, 5.953, 21.634], [9.549, 11.05, 19.245], [6.381, 4.584, 17.948], [6.998, 5.736, 12.946], [3.126, 5.999, 15.833], [2.066, 4.711, 10.663], [4.578, 2.176, 19.671], [9.343, 3.212, 15.984], [2.945, 2.196, 10.498], [3.984, 3.451, 15.973], [0.984, 3.515, 17.394], [8.71, 1.055, 17.263], [8.214, -0.086, 13.034], [3.142, 1.186, 15.989], [7.137, 6.789, 16.628], [-0.449, 9.295, 17.474], [3.998, 1.068, 11.875], [9.378, 7.171, 15.883], [-0.696, 5.155, 14.875], [4.74, 10.107, 16.16], [7.63, 8.938, 16.209], [0.672, 6.908, 18.865], [1.56, 5.621, 12.394]]}, "notes_on_the_results": {"known_limit": "Where our DFT code holds a lanthanide's 4f shell in the core, it uses pslibrary's PAW files with an added f projector. That projector was set by agreement with VASP, so a repeat in VASP isn't wholly independent. "}, "run_times": ["melt and quench of 2 cells with the learned potential PET-MAD, 64 runs (164 atoms): 1,991 to 6,834 s each on 4 vCPUs (AMD EPYC, Intel Xeon).", "r²SCAN relaxation in our DFT code, 128 runs (164 atoms): 151 to 884 s each on 16 vCPUs (AMD EPYC, Intel Xeon).", "HSE06 single point in our DFT code, 4 runs (164 atoms): 485 to 964 s each on 16 vCPUs (AMD EPYC, Intel Xeon)."]}